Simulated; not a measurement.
{"formula": "Rh2CoSn", "space_group": "I4/mmm", "property": "surface energy and work function", "of": {"face": "(0 0 1)", "terminations": ["2 Rh, with CoSn at 1.60 Å beneath it as cut", "CoSn, with 2 Rh at 1.60 Å beneath it as cut"]}, "method": {"name": "r²SCAN on a slab", "program": "dft", "known_error": "In our r²SCAN tests on four faces of Fe and Ni, work functions were 0.25 to 1.0 eV too low, and Fe's mean surface energy matched measurement; other magnets' are untested."}, "notes": ["The slab was started in the crystal's magnetic order, and no other was tried at the face.", "The surface stress is rough: in our test on one face of a metal, it went from 0.8 to 1.9 N/m with the mesh and the thickness.", "The moments are sizes, for each element's outermost atoms, however deep those lie. Each is within a sphere whose radius is about 0.4 of its atom's shortest bond, so a change in that bond at the face changes the value by that alone.", "The cut breaks 21.7 Rh–Co (2.67 Å) and 21.7 Rh–Sn (2.67 Å) bonds per nm², for the two new faces together.", "The slab's two sides differ, so its energy and stress are their means, and any pair of numbers is in the order of the terminations.", "The slab is bare and stoichiometric. A learned potential (PET-OMat) chose its cut and starting positions, from which r²SCAN relaxed it, with its middle held. A reconstruction may have been missed, and no other thickness was tried.", "The values leave out spin–orbit coupling.", "The remaining notes are on the crystal's structure and ground state.", "r²SCAN puts the magnetic metals Cr, Fe and Co too low in energy beside many of their compounds, so one that has been made can seem unstable, most of all where that element is among its competing phases.", "r²SCAN can give a metal moments that are too large, or that the real one lacks, and can choose the wrong order."], "values": {"mean_surface_energy_J_per_m2": 2.1, "work_function_eV": [4.4, 4.01], "mean_tensile_surface_stress_averaged_over_directions_N_per_m": 2.2, "outer_atoms_move_out_from_slab_middle_A": [{"Rh": -0.15}, {"Co": -0.02, "Sn": 0.06}], "moment_within_spheres_of_topmost_atoms_μB": [{"Rh": 0.74, "Co": 2.25}, {"Rh": 0.24, "Co": 2.02}], "their_moment_within_spheres_in_the_crystal_μB": [{"Rh": 0.39, "Co": 2.13}, {"Rh": 0.39, "Co": 2.13}]}, "structure": {"cell": {"a": 4.29, "c": 6.389}, "sites": [["Rh", "4d", 0, 0.5, 0.25], ["Co", "2a", 0, 0, 0], ["Sn", "2b", 0, 0, 0.5]], "relaxed_in": "r²SCAN", "starting_structure": "a calculated one from the Materials Project", "slab": {"atoms": 16, "thickness_A": 12.8, "surface_cell": {"a": 4.29, "b": 4.29, "gamma": 90.0}}}, "ground_state": {"method": "r²SCAN", "program": "dft", "energy_above_hull_meV_per_atom": 15, "magnetic_order": "ferromagnetic"}, "notes_on_the_results": {"notes": ["Another cut of this face gives 2.03 J/m²."]}, "run_times": {"this_property": ["The learned potential PET-OMat, first guess at the structure, which DFT may not use (4 atoms): 11 s on 4 vCPUs (AMD EPYC).", "The learned potential PET-OMat, screening and relaxations of candidate slabs, 3 runs (at most 96 atoms): from 21 s (1 face) to 2.7 min (14 faces) on 16 vCPUs, summing to 3.7 min.", "r²SCAN relaxation in a fixed cell, 6 runs (spin-polarised, cell with vacuum): from 34 s (16 atoms, 81 k-points, 5 steps) to 5.6 min (32 atoms, 45 k-points, 5 steps) on 16 vCPUs (AMD EPYC), summing to 15 min.", "r²SCAN single point, 8 runs (spin-polarised): from 40 s (8 atoms, 1,701 k-points) to 5.6 min (32 atoms, 104 k-points, cell with vacuum) on 16 vCPUs (AMD EPYC), summing to 20 min.", "r²SCAN single point, 3 runs (4 atoms, spin-polarised): from 87 s (3,549 k-points) to 2.6 min (3,510 k-points) on 4 vCPUs (AMD EPYC), summing to 5.6 min.", "Together these used 11 vCPU-hours.", "These runs were for 6 cuts of its faces together."]}}